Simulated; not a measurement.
{"formula": "W5CrIr6", "space_group": "Immm", "property": "magnetic ground state among collinear orders", "method": {"name": "r²SCAN", "program": "dft", "known_error": "On metals of V to Ni other than oxides and halides in our tests, it told rightly whether a magnet has a net moment or is an antiferromagnet in 82 of 96, made strong magnets' net moments 14% too large on average, and gave moments to 13 of 22 that have no magnetic order. Its competing phases and elements may have used any of our builds. Put on one zero, their energies agreed within 0.13 meV per atom in nine of ten, but about one magnetic run in fifty ended in another state."}, "notes": ["The moments are spins alone, and a site's is that within a sphere whose radius is about 0.4 of its atom's shortest bond.", "A label such as W2 counts that element's sites, in the structure's order.", "The values with spin–orbit coupling rest on a further run, with no atom moved and the spins started along c. All the others leave it out.", "r²SCAN puts the magnetic metals Cr, Fe and Co too low in energy beside many of their compounds, so one that has been made can seem unstable, most of all where that element is among its competing phases.", "Plain r²SCAN's moments in the antiferromagnetic metals that we tested were about right where the measured ones are large, but 1 to 2 μB too high where those are about 2 μB or less. Plain r²SCAN also gives moments, small or large, to many metals that have no magnetic order."], "caution": "Some of these results are doubtful; see the notes after them.", "structure": {"cell": {"a": 3.898, "b": 7.741, "c": 11.661}, "sites": [["W", "2a", 0, 0, 0], ["W", "4i", 0, 0, 0.3336], ["W", "4j", 0.5, 0, 0.1674], ["Cr", "2d", 0.5, 0, 0.5], ["Ir", "4h", 0, 0.2474, 0.5], ["Ir", "8l", 0, 0.2512, 0.1661]], "relaxed_in": "r²SCAN", "starting_structure": "a calculated one from the Alexandria database"}, "values": {"magnetic_order": "antiferromagnetic", "kind_of_order_is_decided_in_this_method": true, "net_moment_μB_per_formula_unit": 0.0, "site_moments_μB": {"W2": [0.18, -0.18], "Cr": [2.07, -2.07], "Ir1": [0.03, -0.03], "Ir2": [0.03, -0.03]}, "with_spin_orbit": {"sizes_of_spin_moments_μB": {"W": {"from": 0.0, "to": 0.17}, "Cr": 2.05}}, "without_it_on_the_same_k_points": {"sizes_of_spin_moments_μB": {"W": {"from": 0.0, "to": 0.18}, "Cr": 2.05}}, "list_of_orders": [{"order": "the ground state's order (spins opposed in none of the Cr–Cr pairs at 3.89 Å and half at 7.27 Å)", "energy_meV_per_magnetic_atom": -13.2}, {"order": "spins opposed in all of the Cr–Cr pairs at 3.89 Å and half at 7.27 Å", "energy_meV_per_magnetic_atom": -1.7}, {"order": "parallel spins", "energy_meV_per_magnetic_atom": 0}, {"order": "spins opposed in none of the Cr–Cr pairs at 3.89 Å and all at 7.27 Å", "energy_meV_per_magnetic_atom": 1.8}]}, "ground_state": {"method": "r²SCAN", "program": "dft", "energy_above_hull_meV_per_atom": 32}, "notes_on_the_results": {"notes": ["By their coarse meshes of k-points, the list's energies can be several meV off.", "Spins are parallel out to 3.90 Å, and opposed in half of the Cr–Cr pairs at 7.26 Å and in all at 7.74 Å. The spins form alternating (011) layers, 6.4 Å apart.", "This is the lowest state found from nine collinear starts. The list's distances and energies, per Cr, are from rougher runs with fewer k-points, on the structure relaxed from parallel spins. With the two compared states relaxed and with the full k-points, this state lies 13.2 meV per Cr below parallel spins. The list leaves out the state without moments, which lies at +211."]}}